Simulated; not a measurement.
{"formula": "CrSb2F", "space_group": "I4/mmm", "property": "electric field gradients and quadrupole couplings", "method": {"name": "r²SCAN", "program": "dft", "known_error": "In our tests on 74 crystals, none a known magnet or with a U, 83 quadrupole couplings lay typically 10% from the measured ones, but small ones can be far off, and in four salts with nearly degenerate d orbitals Fe's Mössbauer splittings were mostly 1.6 to 3 times too large."}, "notes": ["The gradients are for atoms at rest. Vzz is the tensor's principal value of largest size. A coupling is the size of eQVzz/h, for the isotope's tabulated quadrupole moment Q (Stone, IAEA, INDC(NDS)-0833, 2021).", "Spin–orbit coupling is left out, which can move the gradients at and beside Sb. In our tests it moved some heavy elements' by next to nothing, and Bi's in Bi₂Se₃ by over half.", "The gradients are those of the magnetic state, whose order, uneven filling of the orbitals or slight distortion can give a site a gradient or an asymmetry that the structure's symmetry forbids. Where it makes a site's atoms differ, the largest is given. An NQR line leaves out the hyperfine field of that order, which would split it.", "The remaining notes are on the crystal's structure and ground state.", "r²SCAN can give a metal moments that are too large, or that the real one lacks, and can choose the wrong order."], "caution": "Some of these results are doubtful; see the notes after them.", "structure": {"cell": {"a": 4.499, "c": 7.215}, "sites": [["Cr", "2a", 0, 0, 0], ["Sb", "4d", 0, 0.5, 0.25], ["F", "2b", 0, 0, 0.5]], "relaxed_in": "r²SCAN", "starting_structure": "a calculated one from the Alexandria database"}, "values": {"sites": {"Cr": {"Vzz_1e21_V_per_m2": -2.45, "asymmetry": 0.0, "isotope": "53Cr", "quadrupole_coupling_size_MHz": 8.87, "highest_NQR_line_MHz": 4.44}, "Sb": {"Vzz_1e21_V_per_m2": -6.65, "asymmetry": 0.0, "Vzz_axis": "along c", "isotope": "121Sb", "quadrupole_coupling_size_MHz": 87.3, "highest_NQR_line_MHz": 26.2}, "F": {"Vzz_1e21_V_per_m2": 1.37, "asymmetry": 0.0}}}, "ground_state": {"method": "r²SCAN", "program": "dft", "energy_above_hull_meV_per_atom": 594, "magnetic_order": "antiferromagnetic"}, "notes_on_the_results": {"notes": ["By Löwdin's projections, Sb's p orbital along the axis of Vzz holds 1.07 electrons, and the two across it 0.99 each on average. These counts move charge from anions to cations, so they compare only between sites with like neighbours, and to about 0.03 electron. In our tests an imbalance of under 0.2 electron followed the gradient poorly.", "At Cr and F, a coarser mesh of k-points may change the gradient by up to a quarter, or by 0.04 × 10²¹ V/m² where it is small.", "The remaining notes are on the crystal's structure and ground state.", "The crystal's relaxation began in space group Fm-3m with 4 atoms in the primitive cell, and didn't keep that symmetry.", "Against the structure on which the magnetic orders were first compared, the lowest one's relaxation strains the crystal by up to 8.3%."]}, "run_times": {"this_property": ["r²SCAN single point with electric field gradients, 2 runs (8 atoms, spin-polarised): 14 s (1,176 k-points) and 23 s (2,592 k-points) on 16 vCPUs (AMD EPYC).", "r²SCAN single point (8 atoms, 1,372 k-points, spin-polarised): 18 s on 16 vCPUs (AMD EPYC).", "Together these used 15 vCPU-minutes."]}}